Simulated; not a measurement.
{"formula": "ScHfPd4Si2", "space_group": "Amm2", "property": "orbital make-up of the electronic states", "method": {"name": "r²SCAN, with Löwdin's projections of the states", "program": "our DFT code", "known_error": "In our tests on 61 crystals, our DFT code and VASP agreed within 0.05 eV on a centre and 1 point on a share nine times in ten, but another choice of orbitals often changes a share by 10 to 60% of itself, and typically moves a centre by 0.1 eV, or by 0.3 for an early metal's d and 0.7 for a metal's p."}, "notes": ["Our DFT code projects the states on free atoms' orbitals, made orthogonal by Löwdin's method, and our own script averages over energy, so counts and shares are approximate.", "A shell's centre is the mean energy of the middle 80% of its filled states, over all its element's atoms, and its marks are the means around their 10% and 90% points. Its count includes its share of the bonds, so a formally empty shell has one too.", "Energies are from the Fermi level, and states are counted down to −12 eV, or −17 for Sc 3d, Hf 5d and Si 3p. A shell may have gaps between its marks, so its centre is a mean and needn't be a level. Weight in a distant band can pull a mark far out, and the centre too.", "Densities of states are of both spins, and are converged to about 5%, except beside narrow peaks and in dips. Those at the Fermi level are averaged over about 0.1 eV, so beside a steep edge they take in its tail.", "The rest of the states lies in shells that aren't named, such as most elements' outer s, or in no orbital, as between the atoms. Most metals' empty p shells aren't projected on, so their neighbours' counts and shares take in part of that weight.", "The d shell of Sc is wide enough to take in part of the neighbours' states, so its weight in the filled states and at the Fermi level can be too high.", "These states are calculated without spin–orbit coupling, which would split Hf 5d."], "structure": {"cell": {"a": 6.981, "b": 3.733, "c": 9.72}, "sites": [["Sc", "2a", 0, 0, 0], ["Hf", "2b", 0.5, 0, 0.1053], ["Pd", "4c", 0.1992, 0, 0.6927], ["Pd", "4c", 0.3029, 0, 0.4125], ["Si", "2a", 0, 0, 0.2845], ["Si", "2b", 0.5, 0, 0.8211]], "relaxed_in": "r²SCAN", "starting_structure": "a calculated one from the Open Quantum Materials Database"}, "values": {"filled_shells": {"Sc 3d": {"electrons_per_atom": 1.8, "centre_eV": -2.28, "lower_mark_eV": -6.0, "upper_mark_eV": -0.3}, "Hf 5d": {"electrons_per_atom": 2.9, "centre_eV": -2.77, "lower_mark_eV": -6.5, "upper_mark_eV": -0.5}, "Pd 4d": {"electrons_per_atom": 9.2, "centre_eV": -3.98, "lower_mark_eV": -5.7, "upper_mark_eV": -2.2}, "Si 3p": {"electrons_per_atom": 3.0, "centre_eV": -4.08, "lower_mark_eV": -6.4, "upper_mark_eV": -0.7}}, "states_at_the_fermi_level_per_eV_per_atom": 0.39, "mean_states_per_eV_per_atom_in_ranges_from_the_fermi_level": {"−1.5 to 0 eV": 0.43, "−0.3 to 0 eV": 0.43, "0 to 0.3 eV": 0.42, "0 to 1.5 eV": 0.46}, "shares_at_the_fermi_level_percent": {"Pd 4d": 27, "Si 3p": 26, "Hf 5d": 20, "Sc 3d": 16, "the rest": 11}, "states_at_the_fermi_level_per_eV_per_atom_of_its_element": {"Sc 3d": 0.5, "Hf 5d": 0.61, "Pd 4d": 0.21, "Si 3p": 0.41}}, "ground_state": {"method": "r²SCAN", "program": "our DFT code", "energy_above_hull_meV_per_atom": 44, "magnetic_order": "none"}, "notes_on_the_results": {"notes": ["Within 1.5 eV of the Fermi level the density of states, per eV and atom and averaged over about 0.1 eV, is highest (0.65) at +0.40 eV. Within 1.5 eV of the Fermi level it is lowest (0.23) at +1.25 eV."]}, "run_times": {"this_property": ["Our DFT code, r²SCAN single point with density of states (8 atoms, 500 k-points, 3,610-point k-mesh for the density of states): 56 s on 16 vCPUs (AMD EPYC)."]}}